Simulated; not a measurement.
{"formula": "Sc2IrPt3Si4", "space_group": "P-4m2", "property": "Bader charges", "method": {"name": "r²SCAN, with Bader's analysis of the density", "program": "our DFT code", "known_error": "In our tests on over 100 crystals, our DFT code's and VASP's mean charges of an element differed by 0.01 e in the median, and by about 0.3 e at most, in perchlorates, where our DFT code's match a calculation with all the electrons."}, "notes": ["Sites are numbered by element in the order of the structure's list, and are given only where an element's atoms differ by 0.05 e or more.", "A Bader charge is not an oxidation state: in a salt it's usually smaller, and in an alloy it also counts how the atoms share the space.", "Our own script averages the atoms' charges, and gives any maximum of the density on a bond between two like atoms of a non-metal or metalloid to those atoms.", "Electrons between the atoms, as in an electride, count as an atom's unless the density has a maximum there.", "The values leave out spin–orbit coupling."], "structure": {"cell": {"a": 3.949, "c": 10.285}, "sites": [["Sc", "2g", 0, 0.5, 0.2388], ["Ir", "1a", 0, 0, 0], ["Pt", "1b", 0.5, 0.5, 0], ["Pt", "2g", 0, 0.5, 0.6355], ["Si", "1c", 0.5, 0.5, 0.5], ["Si", "1d", 0, 0, 0.5], ["Si", "2g", 0, 0.5, 0.8628]], "relaxed_in": "r²SCAN", "starting_structure": "a calculated one from the Alexandria database"}, "values": {"mean_charges_e": {"Sc": 1.68, "Ir": -1.48, "Pt": -2.17, "Si": 1.16}, "charges_of_unlike_sites_e": {"Pt1": -1.43, "Pt2": -2.55, "Si1": 1.26, "Si2": 1.25, "Si3": 1.07}, "mean_basin_volumes_Å3": {"Sc": 11.3, "Ir": 21.1, "Pt": 24.6, "Si": 10.7}}, "ground_state": {"method": "r²SCAN", "program": "our DFT code", "energy_above_hull_meV_per_atom": 33, "magnetic_order": "none"}, "run_times": {"this_property": ["Our DFT code, r²SCAN single point with Bader charges (10 atoms, 588 k-points): 38 s on 4 vCPUs (AMD EPYC)."]}}